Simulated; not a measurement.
{"formula": "NbNiGa", "space_group": "F-43m", "property": "lattice thermal conductivity", "of": {"temperature_K": 300}, "method": {"name": "the phonons' Boltzmann equation with three-phonon, four-phonon and isotope scattering, and wave-like tunnelling between branches, on forces from r²SCAN", "program": "The DFT code, phono3py 4.13 and FourPhonon 1.3, with our own scripts for the force constants", "known_error": "In our test of r²SCAN near 300 K on 44 crystals that are bonded in three dimensions, it lay typically 13% above single crystals' measured values and 50% above polycrystals', and one in ten was off by a factor of 2."}, "notes": ["The conductivity is a mean over directions, for the perfect lattice as it is at 0 K, whether or not that survives to this temperature.", "The force constants were fitted to the forces in 78 randomly displaced supercells, with Born charges found by perturbation theory with r²SCAN.", "The strongest bonds set the cubic forces' share, which says little of a loosely held atom.", "The carriers' medians are weighted by the heat that each mode carries, and that of the free path needn't be the product of the other two. These medians follow whichever modes still carry the heat, so more scattering can raise them.", "Branches are counted from the lowest at each wavevector.", "The phonons' mesh has 4,913 wavevectors, and a listed mode's share of the heat is that of all its equivalent wavevectors together. The modes nearest Γ also stand for the longer waves that the mesh misses, so their shares, and those of the lowest frequencies, depend on the mesh.", "The grains' walls are taken to scatter every phonon.", "The crystal is taken as perfectly ordered, and any mixing of its elements on one kind of site, as in a solid solution, would usually lower the conductivity, and greatly if their masses differ widely.", "Wavevectors q are in the reciprocal axes of the conventional cell.", "The remaining notes are on the crystal's structure and ground state.", "In an intermetallic compound, boride, carbide or silicide of a transition metal, the gap in r²SCAN can be too wide as well as too narrow."], "values": {"conductivity_W_per_m_K": 29, "isotopically_pure_conductivity_W_per_m_K": 31, "conductivity_in_100_nm_grains_W_per_m_K": 17, "frequency_below_which_heat_is_carried_in_100_nm_grains_cm-1": {"50%": 141, "90%": 215}, "percent_of_heat_by_the_lowest_three_branches_in_100_nm_grains": 72, "lattice_thermal_diffusivity_mm2_per_s": 12, "isochoric_heat_capacity_MJ_per_m3_K": 2.45, "heat_carriers": {"median_free_path_nm": 56, "median_speed_km_per_s": 3.2, "median_lifetime_ps": 15, "percent_of_heat_capacity_that_carries_half_the_heat": 3.2}, "frequency_below_which_heat_is_carried_cm-1": {"50%": 115, "90%": 205}, "percent_of_heat_by_frequency_cm-1": {"0 to 25": 5, "25 to 50": 15, "50 to 75": 12, "75 to 100": 10, "100 to 125": 13, "125 to 150": 10, "150 to 175": 12, "175 to 200": 11, "200 to 225": 8, "over 225": 4}, "percent_of_heat_by_branch": {"1": 18, "2": 22, "3": 40, "4": 8, "5": 4, "6": 7, "7 to 9": 1}, "modes_that_carry_the_most_heat": [{"branch": 3, "at": "q = (1/17, 1/17, 1/17)", "equivalent_wavevectors": 8, "frequency_cm-1": 36, "speed_km_per_s": 6.1, "lifetime_ps": 180, "percent_of_heat": 5.8}, {"branch": 3, "at": "q = (2/17, 0, 0)", "equivalent_wavevectors": 6, "frequency_cm-1": 41, "speed_km_per_s": 5.9, "lifetime_ps": 100, "percent_of_heat": 2.2}, {"branch": 3, "at": "q = (3/17, 1/17, 1/17)", "equivalent_wavevectors": 24, "frequency_cm-1": 68, "speed_km_per_s": 5.8, "lifetime_ps": 31, "percent_of_heat": 2.0}, {"branch": 3, "at": "q = (2/17, 2/17, 0)", "equivalent_wavevectors": 12, "frequency_cm-1": 59, "speed_km_per_s": 5.9, "lifetime_ps": 52, "percent_of_heat": 1.9}, {"branch": 2, "at": "q = (1/17, 1/17, 1/17)", "equivalent_wavevectors": 8, "frequency_cm-1": 20, "speed_km_per_s": 3.4, "lifetime_ps": 160, "percent_of_heat": 1.7}, {"branch": 1, "at": "q = (1/17, 1/17, 1/17)", "equivalent_wavevectors": 8, "frequency_cm-1": 20, "speed_km_per_s": 3.4, "lifetime_ps": 160, "percent_of_heat": 1.7}, {"branch": 2, "at": "q = (3/17, 1/17, 1/17)", "equivalent_wavevectors": 24, "frequency_cm-1": 39, "speed_km_per_s": 3.3, "lifetime_ps": 76, "percent_of_heat": 1.7}, {"branch": 1, "at": "q = (3/17, 1/17, 1/17)", "equivalent_wavevectors": 24, "frequency_cm-1": 38, "speed_km_per_s": 3.3, "lifetime_ps": 66, "percent_of_heat": 1.4}], "heat_capacity_weighted_anharmonic_linewidth_percent_of_frequency": 0.47, "cubic_forces_at_classical_thermal_displacements_percent_of_harmonic": 12, "four_phonon_percent_of_heat_carrying_phonons_scattering": 6, "tunnelling_percent_of_conductivity": 0}, "structure": {"cell": {"a": 5.71}, "sites": [["Nb", "4a", 0, 0, 0], ["Ni", "4c", 0.25, 0.25, 0.25], ["Ga", "4b", 0.5, 0.5, 0.5]], "relaxed_in": "r²SCAN", "starting_structure": "a calculated one from the Alexandria database"}, "ground_state": {"method": "r²SCAN", "program": "dft", "energy_above_hull_meV_per_atom": 0, "magnetic_order": "none"}, "notes_on_the_results": {"notes": ["The conductivity would be 7% higher without four-phonon scattering, and 4% lower in the relaxation-time approximation.", "Our own correction for the longest sound waves, which phono3py's mesh samples poorly, gives 7% of the conductivity.", "By the fitted force constants, the lowest optical mode at Γ is 222 cm⁻¹, with 65% of its kinetic energy on Ga and 33% on Nb; and the lowest mode of the waves that double the cell, at X, is 133 cm⁻¹, moving the atoms mostly along the wavevector, with 54% of its kinetic energy on Ga and 46% on Nb. A mode can be low because its atoms are heavy, so these shares needn't show which atom is held most loosely.", "A separate calculation of its harmonic spectrum, by frozen waves, found no imaginary mode at its own wavevectors."]}, "run_times": {"this_property": ["Drawing of randomly displaced supercells: 1 s on 4 vCPUs (AMD EPYC).", "r²SCAN single point, 80 runs: from 10 s (21 atoms, 54 k-points) to 42 s (30 atoms, 90 k-points) on 16 vCPUs (AMD EPYC), summing to 25 min.", "r²SCAN single point, 2 runs (18 atoms, 60 k-points): 29 to 32 s each on 4 vCPUs (AMD EPYC).", "r²SCAN DFPT permittivity and Born charges with their ground state (3 atoms, 9×9×9 k-mesh, 14×14×14 k-mesh for the density and further k-points of its own for the field's response): 50 s on 4 vCPUs (AMD EPYC).", "phono3py and FourPhonon, phonon Boltzmann transport with three-phonon scattering and randomly sampled four-phonon processes, after a fit of force constants to given forces (3 atoms, 4,913 three-phonon q-points): 83 s on 16 vCPUs (AMD EPYC).", "Together these used 7.1 vCPU-hours."]}}